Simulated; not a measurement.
{"formula": "C18H26N4NiO4", "space_group": "P-1", "property": "electric field gradients and quadrupole couplings", "method": {"name": "r²SCAN+rVV10", "program": "our DFT code", "known_error": "In our tests on 74 crystals, none a known magnet or with a U, 83 quadrupole couplings lay typically 10% from the measured ones, but small ones can be far off, and in four salts with nearly degenerate d orbitals Fe's Mössbauer splittings were mostly 1.6 to 3 times too large."}, "notes": ["The gradients are for atoms at rest. Vzz is the tensor's principal value of largest size. A coupling is the size of eQVzz/h, for the isotope's tabulated quadrupole moment Q (Stone, IAEA, INDC(NDS)-0833, 2021). A site's number counts its element's sites in the structure's order.", "The gradient at Ni is less sure than the known error says. In our repeats of gradients over 0.3 × 10²¹ V/m² that passed our other checks, our DFT code's and VASP's sizes differed by over a quarter at 17 of 48 sites of Ni and 12 of 44 of Ir, against 4% of all others.", "The gradients are those of the magnetic state, whose order, uneven filling of the orbitals or slight distortion can give a site a gradient or an asymmetry that the structure's symmetry forbids. Where it makes a site's atoms differ, the largest is given. An NQR line leaves out the hyperfine field of that order, which would split it.", "Our tests had no ²H, and no ¹⁴N in a molecule. Where water or a CH₃, NH₃ or NH₄ group turns, a measured coupling is an average, and can be far smaller.", "The remaining notes are on the crystal's structure and ground state.", "Without a U, the gap in r²SCAN+rVV10 of a compound with moments on an open d shell can be several times too narrow.", "r²SCAN+rVV10 can choose the wrong magnetic order, or give one to a crystal that really has none."], "caution": "Some of these results are doubtful; see the notes after them.", "structure": {"cell": {"a": 8.064, "b": 7.461, "c": 7.751, "alpha": 92.43, "beta": 99.64, "gamma": 90.62}, "sites": [["N", "2i", 0.1785, 0.8472, 0.9039], ["N", "2i", 0.452, 0.4659, 0.277], ["H", "2i", -0.0452, 0.8415, 0.519], ["H", "2i", 0.0541, 0.6079, 0.9245], ["H", "2i", 0.0117, 0.3735, 0.5718], ["H", "2i", 0.1623, 0.7694, 0.5263], ["H", "2i", 0.2593, 0.4153, 0.8233], ["H", "2i", 0.2242, 0.3406, 0.1521], ["H", "2i", 0.2115, 0.4853, 0.3374], ["H", "2i", 0.2982, 0.2699, 0.3648], ["H", "2i", 0.3282, 0.0657, 0.8765], ["H", "2i", 0.4044, 0.2985, 0.6505], ["H", "2i", 0.3815, 0.7143, 0.3698], ["H", "2i", 0.4457, 0.1039, 0.2241], ["H", "2i", 0.5599, 0.2813, 0.8403], ["Ni", "1a", 0, 0, 0], ["C", "2i", 0.0374, 0.7638, 0.4466], ["C", "2i", 0.0374, 0.8462, 0.2737], ["C", "2i", 0.1651, 0.6672, 0.8867], ["C", "2i", 0.2829, 0.5584, 0.8286], ["C", "2i", 0.2881, 0.3858, 0.2829], ["C", "2i", 0.3183, 0.9209, 0.8613], ["C", "2i", 0.4295, 0.6353, 0.783], ["C", "2i", 0.4448, 0.8245, 0.8035], ["C", "2i", 0.5317, 0.3399, 0.7116], ["O", "2i", 0.0659, 0.2126, 0.8596], ["O", "2i", 0.1334, 0.9783, 0.261]], "relaxed_in": "r²SCAN+rVV10", "starting_structure": "a measured one from the Crystallography Open Database"}, "values": {"sites": {"N1": {"Vzz_1e21_V_per_m2": -5.65, "asymmetry": 0.21, "Vzz_axis": "at 58° to its shortest bond (to C)", "isotope": "14N", "quadrupole_coupling_size_MHz": 2.79, "highest_NQR_line_MHz": 2.24}, "N2": {"Vzz_1e21_V_per_m2": -10.1, "asymmetry": 0.04, "Vzz_axis": "at 84° to its shortest bond (to C)", "isotope": "14N", "quadrupole_coupling_size_MHz": 4.99, "highest_NQR_line_MHz": 3.79}, "H1": {"Vzz_1e21_V_per_m2": 2.65, "asymmetry": 0.02, "isotope": "2H", "quadrupole_coupling_size_MHz": 0.183, "highest_NQR_line_MHz": 0.138}, "H2": {"Vzz_1e21_V_per_m2": 2.85, "asymmetry": 0.06, "isotope": "2H", "quadrupole_coupling_size_MHz": 0.197, "highest_NQR_line_MHz": 0.151}, "H3": {"Vzz_1e21_V_per_m2": 2.84, "asymmetry": 0.02, "isotope": "2H", "quadrupole_coupling_size_MHz": 0.196, "highest_NQR_line_MHz": 0.148}, "H4": {"Vzz_1e21_V_per_m2": 2.82, "asymmetry": 0.02, "isotope": "2H", "quadrupole_coupling_size_MHz": 0.195, "highest_NQR_line_MHz": 0.147}, "H5": {"Vzz_1e21_V_per_m2": 2.82, "asymmetry": 0.07, "isotope": "2H", "quadrupole_coupling_size_MHz": 0.195, "highest_NQR_line_MHz": 0.149}, "H6": {"Vzz_1e21_V_per_m2": 2.64, "asymmetry": 0.07, "isotope": "2H", "quadrupole_coupling_size_MHz": 0.182, "highest_NQR_line_MHz": 0.14}, "H7": {"Vzz_1e21_V_per_m2": 2.82, "asymmetry": 0.09, "isotope": "2H", "quadrupole_coupling_size_MHz": 0.195, "highest_NQR_line_MHz": 0.15}, "H8": {"Vzz_1e21_V_per_m2": 2.73, "asymmetry": 0.06, "isotope": "2H", "quadrupole_coupling_size_MHz": 0.189, "highest_NQR_line_MHz": 0.145}, "H9": {"Vzz_1e21_V_per_m2": 2.83, "asymmetry": 0.07, "isotope": "2H", "quadrupole_coupling_size_MHz": 0.195, "highest_NQR_line_MHz": 0.15}, "H10": {"Vzz_1e21_V_per_m2": 2.76, "asymmetry": 0.06, "isotope": "2H", "quadrupole_coupling_size_MHz": 0.191, "highest_NQR_line_MHz": 0.146}, "H11": {"Vzz_1e21_V_per_m2": 2.8, "asymmetry": 0.08, "isotope": "2H", "quadrupole_coupling_size_MHz": 0.193, "highest_NQR_line_MHz": 0.149}, "H12": {"Vzz_1e21_V_per_m2": 2.83, "asymmetry": 0.1, "isotope": "2H", "quadrupole_coupling_size_MHz": 0.196, "highest_NQR_line_MHz": 0.151}, "H13": {"Vzz_1e21_V_per_m2": 2.67, "asymmetry": 0.07, "isotope": "2H", "quadrupole_coupling_size_MHz": 0.185, "highest_NQR_line_MHz": 0.141}, "Ni": {"Vzz_1e21_V_per_m2": -7.52, "asymmetry": 0.56, "isotope": "61Ni", "quadrupole_coupling_size_MHz": 29.5, "highest_NQR_line_MHz": 15.5}, "C1": {"Vzz_1e21_V_per_m2": 0.72, "asymmetry": 0.06}, "C2": {"Vzz_1e21_V_per_m2": 3.86, "asymmetry": 0.4}, "C3": {"Vzz_1e21_V_per_m2": 3.02, "asymmetry": 0.78}, "C4": {"Vzz_1e21_V_per_m2": 2.02, "asymmetry": 0.45}, "C5": {"Vzz_1e21_V_per_m2": 3.1, "asymmetry": 0.06}, "C6": {"Vzz_1e21_V_per_m2": 3.03, "asymmetry": 0.76}, "C7": {"Vzz_1e21_V_per_m2": 2.85, "asymmetry": 0.99}, "C8": {"Vzz_1e21_V_per_m2": 1.77, "asymmetry": 0.41}, "C9": {"Vzz_1e21_V_per_m2": 3.02, "asymmetry": 0.1}, "O1": {"Vzz_1e21_V_per_m2": -9.56, "asymmetry": 0.92, "isotope": "17O", "quadrupole_coupling_size_MHz": 5.92, "highest_NQR_line_MHz": 1.59}, "O2": {"Vzz_1e21_V_per_m2": -9.77, "asymmetry": 0.78, "isotope": "17O", "quadrupole_coupling_size_MHz": 6.05, "highest_NQR_line_MHz": 1.66}}}, "ground_state": {"method": "r²SCAN+rVV10", "program": "our DFT code", "energy_above_hull_meV_per_atom": 142, "magnetic_order": "ferromagnetic", "kind_of_order_is_decided_in_this_method": false}, "notes_on_the_results": {"notes": ["By Löwdin's projections, N1's p orbital along the axis of Vzz holds 1.54 electrons, and the two across it 1.22 each on average; N2's p orbital along the axis of Vzz holds 1.61 electrons, and the two across it 1.16 each on average. These counts move charge from anions to cations, so they compare only between sites with like neighbours, and to about 0.03 electron. In our tests such counts followed large changes of a gradient, but not always those of about 10%.", "Where the asymmetry is near 1, Vzz's sign and axis say little.", "The remaining notes are on the crystal's structure and ground state.", "The crystal's relaxation moved far from the starting structure.", "Its volume ends 8% smaller and its cell's c ends 6% shorter than in the measured structure from which it began. The calculation leaves out thermal and zero-point expansion.", "The magnetic order is undecided, since the lowest states are too close to rank with confidence. The spins lie 7.5 Å or more apart and hardly couple, so they would be paramagnetic at all but the lowest temperatures."]}, "run_times": {"this_property": ["Our DFT code, r²SCAN+rVV10 single point with electric field gradients (53 atoms, 90 k-points, spin-polarised): 54 s on 16 vCPUs (AMD EPYC).", "Our DFT code, r²SCAN+rVV10 single point (53 atoms, 90 k-points, spin-polarised): 3.0 min on 16 vCPUs (Intel Xeon).", "Together these used 62 vCPU-minutes."]}}